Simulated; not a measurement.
{"formula": "FeP4", "space_group": "P2_1/c", "property": "orbital make-up of the electronic states", "method": {"name": "r²SCAN, with Löwdin's projections of the states", "program": "our DFT code", "known_error": "In our tests on 61 crystals, our DFT code and VASP agreed within 0.05 eV on a centre and 1 point on a share nine times in ten, but another choice of orbitals often changes a share by 10 to 60% of itself, and typically moves a centre by 0.1 eV, or by 0.3 for an early metal's d and 0.7 for a metal's p."}, "notes": ["Our DFT code projects the states on free atoms' orbitals, made orthogonal by Löwdin's method, and our own script averages over energy, so counts and shares are approximate.", "A shell's centre is the mean energy of the middle 80% of its filled states, over all its element's atoms, and its marks are the means around their 10% and 90% points. Its count includes its share of the bonds, so a formally empty shell has one too.", "Energies are from the valence-band top, and states are counted down to −12 eV, or −17 for P 3p. A shell may have gaps between its marks, so its centre is a mean and needn't be a level. Weight in a distant band can pull a mark far out, and the centre too.", "The shares of the highest filled and the lowest empty state are means over any states that are degenerate with them. Those within 0.3 eV can differ, since a flatter band nearby can outweigh that state.", "The rest of the states lies in shells that aren't named, such as most elements' outer s, or in no orbital, as between the atoms. Most metals' empty p shells aren't projected on, so their neighbours' counts and shares take in part of that weight.", "The remaining notes are on the crystal's structure and ground state.", "A real form can lie above another if it is made at high pressure or temperature. DFT can also misrank two forms, as r²SCAN puts rutile above anatase, and hcp Co above bcc.", "r²SCAN puts the magnetic metals Cr, Fe and Co too low in energy beside many of their compounds, so one that has been made can seem unstable, most of all where that element is among its competing phases.", "The gap in r²SCAN is typically 20 to 30% too narrow, by our tests."], "caution": "The crystal's structure or ground state is in some doubt; see the notes after the results.", "values": {"filled_shells": {"Fe 3d": {"electrons_per_atom": 7.1, "centre_eV": -1.56, "lower_mark_eV": -4.2, "upper_mark_eV": -0.4}, "P 3p": {"electrons_per_atom": 3.4, "centre_eV": -4.6, "lower_mark_eV": -10.4, "upper_mark_eV": -1.4}}, "shares_within_0.3_eV_of_the_valence_band_top_percent": {"Fe 3d": 64, "P 3p": 30, "the rest": 6}, "shares_within_0.3_eV_of_the_conduction_band_bottom_percent": {"Fe 3d": 45, "P 3p": 30, "the rest": 25}, "shares_of_the_highest_filled_state_percent": {"Fe 3d": 56, "P 3p": 38, "the rest": 6}, "shares_of_the_lowest_empty_state_percent": {"Fe 3d": 48, "P 3p": 25, "the rest": 27}}, "structure": {"cell": {"a": 4.615, "b": 13.641, "c": 6.996, "beta": 101.57}, "sites": [["Fe", "2a", 0, 0, 0], ["Fe", "4e", 0.1427, 0.1695, 0.3812], ["P", "4e", 0.0725, 0.7249, 0.8644], ["P", "4e", 0.1961, 0.5535, 0.2506], ["P", "4e", 0.2636, 0.6129, 0.6953], ["P", "4e", 0.3455, 0.1072, 0.1466], ["P", "4e", 0.3687, 0.056, 0.5706], ["P", "4e", 0.4928, 0.2194, 0.9686]], "relaxed_in": "r²SCAN", "starting_structure": "a calculated one from the Materials Project"}, "ground_state": {"method": "r²SCAN", "program": "our DFT code", "energy_above_hull_meV_per_atom": 6, "magnetic_order": "none"}, "notes_on_the_results": {"notes": ["The remaining notes are on the crystal's structure and ground state.", "The crystal lies 6 meV per atom above another structure of this formula, a measured one (COD 1539808) in space group C2/c."]}, "run_times": {"this_property": ["Our DFT code, r²SCAN single point with density of states (30 atoms, 72 k-points, 384-point k-mesh for the density of states): 67 s on 16 vCPUs (AMD EPYC)."]}}